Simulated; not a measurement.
{"formula": "C14H10MnN6Ni", "space_group": "C2/m", "property": "relaxed structure and formation energy", "method": {"name": "r²SCAN+rVV10", "program": "dft", "known_error": "On molecular and organic crystals with hydrogen in our tests, none with a Hubbard U, it put 14 formation energies 0.1 eV per atom below their measured enthalpies, and made volumes 5% too small, on average. Its competing phases and elements may have used one too. Put on one zero, their energies agreed within 0.13 meV per atom in nine of ten, but about one magnetic run in fifty ended in another state."}, "notes": ["The hull is built from a list of measured and predicted phases of these elements, in the same method. Most of those were relaxed by a learned potential and then loosely by DFT, which in a few left the potential's cell as it was.", "In our tests the cohesive energies of 22 transition metals missed by 0.4 eV per atom on average, and a compound carries its elements' errors in proportion.", "The formation energy leaves out zero-point energy, which matters with so much hydrogen.", "An organic compound can lie far above the hull and still keep, since its bonds change only over high barriers.", "The groups are judged by their atoms' distances, and leave out bonds to metals.", "A label such as C1 counts that element's sites, in the structure's order.", "Our list of phases has no other structure of this formula, so none was compared.", "Its gap is called direct or indirect in the zone of the magnetic cell, which is twice as large as the crystal's primitive cell and folds its bands.", "Without a U, the gap in r²SCAN+rVV10 of a compound with moments on an open d shell can be several times too narrow.", "r²SCAN+rVV10 can choose the wrong magnetic order, or give one to a crystal that really has none."], "values": {"formation_energy_eV_per_atom": 0.028, "energy_above_hull_meV_per_atom": 228, "cohesive_energy_eV_per_atom": 5.24, "band_gap_eV": 1.87, "gap_is_direct": true, "least_direct_gap_eV": 1.87, "density_g_per_cm3": 1.68, "volume_Å3_per_atom": 11.58, "magnetic_order": "antiferromagnetic", "kind_of_order_is_decided_in_this_method": true, "net_moment_μB_per_formula_unit": 0.0, "covalent_groups_of_non_metals_per_formula_unit": {"C5H5N": 2, "CN": 4}, "dimensions_of_bonding": 2, "is_polar": false, "nearest_neighbours_Å": {"C–H": 1.08, "C–N": 1.16, "Ni–C": 1.83, "Mn–N": 2.18}, "neighbours": {"Mn": "6 N (4 at 2.18 and 2 at 2.24 Å) [MnN₆ octahedron]", "Ni": "4 C at 1.83 Å [NiC₄ square]", "C1 and C2": "1 H at 1.08 to 1.09 Å, 1 N at 1.34 Å and 1 C at 1.38 to 1.39 Å (N–C–C 122 to 123°)", "C3, C4 and C5": "1 H at 1.08 to 1.09 Å and 2 C at 1.38 to 1.39 Å (C–C–C 118 to 119°)", "C6": "1 N at 1.16 Å and 1 Ni at 1.83 Å (N–C–Ni 178°)", "N1": "2 C at 1.34 Å (118° apart) and 1 Mn at 2.24 Å", "N2": "1 C at 1.16 Å and 1 Mn at 2.18 Å (C–N–Mn 152°)", "H1, H2, H3, H4 and H5": "1 C at 1.08 to 1.09 Å"}, "lowest_mixture_of_other_formulas": [{"formula": "C", "share_of_atoms": 0.398}, {"formula": "NH3", "space_group": "P2_13", "share_of_atoms": 0.312, "formation_energy_eV_per_atom": -0.365, "structure_is_from": "the Materials Project"}, {"formula": "C3H6N6", "space_group": "P2_1/c", "share_of_atoms": 0.195, "formation_energy_eV_per_atom": -0.23}, {"formula": "MnN", "space_group": "Fm-3m", "share_of_atoms": 0.062, "formation_energy_eV_per_atom": -0.664, "structure_is_from": "the Materials Project"}, {"formula": "Ni", "share_of_atoms": 0.031}], "energy_above_that_mixture_meV_per_atom": 228}, "measured": ["Measured at 153 K: a = 15.684 Å, b = 7.459 Å, c = 7.067 Å and β = 104.93° (Hosoya et al., Acta Crystallographica E, 2006; COD 2209572). The relaxed volume is 7.2% smaller. In the measured cell, the relaxed fractional coordinates put every atom but H within 0.21 Å of its measured place, and every H within 0.38 Å. A measured place of H is often rough, above all where it was found with X-rays, which hardly see H and put it too near the atom that it is bonded to.", "Measured: volume 12.48 Å³/atom (153 K, diffraction)."], "structure": {"cell": {"a": 15.488, "b": 7.238, "c": 6.935, "beta": 107.54}, "sites": [["Mn", "2a", 0, 0, 0], ["Ni", "2d", 0, 0.5, 0.5], ["C", "4i", 0.1553, 0, 0.7805], ["C", "4i", 0.2077, 0, 0.1279], ["C", "4i", 0.2427, 0, 0.7666], ["C", "4i", 0.2969, 0, 0.127], ["C", "4i", 0.3153, 0, 0.9433], ["C", "8j", 0.0277, 0.322, 0.341], ["N", "4i", 0.1379, 0, 0.9584], ["N", "8j", 0.0424, 0.21, 0.235], ["H", "4i", 0.097, 0, 0.6461], ["H", "4i", 0.1902, 0, 0.2679], ["H", "4i", 0.2539, 0, 0.6197], ["H", "4i", 0.3512, 0, 0.2694], ["H", "4i", 0.3844, 0, 0.9376]], "relaxed_in": "r²SCAN+rVV10", "before_relaxation": {"source": "a measured one from the Crystallography Open Database", "space_group": "C2/m", "cell": {"a": 15.684, "b": 7.459, "c": 7.067, "beta": 104.93}, "sites": [["Mn", "2a", 0, 0, 0], ["Ni", "2d", 0, 0.5, 0.5], ["C", "4i", 0.1642, 0, 0.8033], ["C", "4i", 0.206, 0, 0.1344], ["C", "4i", 0.2516, 0, 0.793], ["C", "4i", 0.2948, 0, 0.132], ["C", "4i", 0.3182, 0, 0.963], ["C", "8j", 0.0229, 0.3228, 0.3326], ["N", "4i", 0.1411, 0, 0.9725], ["N", "8j", 0.0323, 0.2105, 0.2294], ["H", "4i", 0.1188, 0, 0.6845], ["H", "4i", 0.1918, 0, 0.2573], ["H", "4i", 0.2651, 0, 0.6696], ["H", "4i", 0.3393, 0, 0.2517], ["H", "4i", 0.3785, 0, 0.9601]]}}, "notes_on_the_results": {"notes": ["DFT reaches this structure both by itself and after a learned potential has taken the relaxation's first steps. No distortion of lower symmetry was looked for, except any that an order of spins or orbitals brings, so the crystal may be unstable against one.", "Its volume ends 7% smaller than in the measured structure from which it began. The calculation leaves out thermal and zero-point expansion.", "The strongest bonds, judged by their lengths, form layers, and the shortest contact between those is Ni–H at 2.38 Å. Between atoms other than H it is Ni–C at 3.42 Å.", "The formation energy is relative to antiferromagnetic δ-Mn (lower in r²SCAN+rVV10 than its usual form), ferromagnetic fcc Ni, graphite, N₂ molecules and H₂ molecules."]}, "run_times": {"relaxation_and_ground_state": ["The learned potential PET-OMat, first guess at the structure, which DFT may not use (32 atoms): 11 s on 4 vCPUs (Intel Xeon).", "r²SCAN+rVV10 single point, 12 runs (spin-polarised): from 7 s (32 atoms, 30 k-points, light settings) to 21 s (64 atoms, 24 k-points, light settings) on 16 vCPUs (AMD EPYC), summing to 2.5 min.", "r²SCAN+rVV10 relaxation, 6 runs (spin-polarised): from 14 s (32 atoms, 60 k-points, 2 steps) to 49 s (32 atoms, 50 k-points, 12 steps) on 16 vCPUs (AMD EPYC), summing to 2.9 min.", "r²SCAN+rVV10 single point with band energies, 3 runs (64 atoms, 60 k-points, spin-polarised): from 66 s (bands at 43 k-points) to 85 s (bands at 30 k-points) on 16 vCPUs (AMD EPYC), summing to 3.7 min.", "Together these used 2.4 vCPU-hours."]}}